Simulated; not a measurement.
{"series": "Loss of hmds from MMe(hmds) as a radical, in the gas", "what_changes": "the central atom, M", "about": "These values are gathered from the members' own records, and the series may have further members that aren't given here. A pair of members is compared in the methods that have both. The methods disagree on it if two put it in opposite orders, each by more than any stated margin, and it's otherwise too close to tell if one is within that margin. Signs are counted likewise. A percentage is null where the mean size is within the margin. Agreement between methods doesn't show that they're right.", "quantities": [{"quantity": "the reaction's enthalpy at 298 K, in kJ/mol", "methods_and_checks": ["Single points, in Gaussian bases, on PBE0-D3(BJ) structures, with shared vibrational and spin–orbit terms. CCSD(T) is in a triple-zeta basis, with MP2's correction to quadruple zeta. A member may never have been made. The check that follows covers only the members that are marked as within it. On 36 measured main-group bond enthalpies (nearly all to H, halogens or alkyls, and none of them to Ga or In), ωB97M-V is off by a mean of 10 kJ/mol (3.1%), and passes the marks that were set beforehand."], "members": [{"member": "ZnMe(hmds)", "note": "ωB97M-V's reaction energy is 26 kJ/mol below CCSD(T)'s 430 (both electronic), so the main value is unsure.", "ωB97M-V": 394.9, "PBE0-D3(BJ)": 378.9, "r²SCAN-D4": 374.6, "ωB97M(2)": 408.2, "CCSD(T)": 421.0}, {"member": "SeMe(hmds)", "ωB97M-V": 257.4, "PBE0-D3(BJ)": 254.0, "r²SCAN-D4": 237.4, "ωB97M(2)": 271.0, "CCSD(T)": 266.6}, {"member": "TeMe(hmds)", "note": "TeMe has a degenerate ground state, whose spin–orbit lowering (about 22 kJ/mol to first order) is treated only roughly, and may be missed in part or wholly. Every method shares that error.", "ωB97M-V": 236.4, "PBE0-D3(BJ)": 233.4, "r²SCAN-D4": 214.8, "ωB97M(2)": 250.1, "CCSD(T)": 247.6}], "agreement": {"margin": 4.0, "all methods": {"on_each_member's_sign": {"agree": 3, "disagree": 0}, "on_each_pair's_order": {"agree": 3, "disagree": 0}}, "PBE0-D3(BJ) against ωB97M-V": {"on_each_member's_sign": {"agree": 3, "disagree": 0}, "on_each_pair's_order": {"agree": 3, "disagree": 0}, "mean_difference": -7.47, "mean_absolute_difference_as_percent_of_the_mean_size": 2.5, "mean_absolute_difference_in_changes_between_members_as_percent_of_their_mean_size": 8.2}, "r²SCAN-D4 against ωB97M-V": {"on_each_member's_sign": {"agree": 3, "disagree": 0}, "on_each_pair's_order": {"agree": 3, "disagree": 0}, "mean_difference": -20.6, "mean_absolute_difference_as_percent_of_the_mean_size": 7.0, "mean_absolute_difference_in_changes_between_members_as_percent_of_their_mean_size": 1.0}, "ωB97M(2) against ωB97M-V": {"on_each_member's_sign": {"agree": 3, "disagree": 0}, "on_each_pair's_order": {"agree": 3, "disagree": 0}, "mean_difference": 13.5, "mean_absolute_difference_as_percent_of_the_mean_size": 4.6, "mean_absolute_difference_in_changes_between_members_as_percent_of_their_mean_size": 0.3}, "CCSD(T) against ωB97M-V": {"on_each_member's_sign": {"agree": 3, "disagree": 0}, "on_each_pair's_order": {"agree": 3, "disagree": 0}, "mean_difference": 15.5, "mean_absolute_difference_as_percent_of_the_mean_size": 5.2, "mean_absolute_difference_in_changes_between_members_as_percent_of_their_mean_size": 10.7}}}, {"quantity": "the length of the bond that breaks, in Å", "methods_and_checks": ["Relaxed in PBE0-D3(BJ), in the DFT code. On 33 measured gas-phase bond lengths, PBE0-D3(BJ) is off by a mean of 0.009 Å (0.5%), and passes the marks that were set beforehand."], "members": [{"member": "ZnMe(hmds)", "PBE0-D3(BJ)": 1.828}, {"member": "SeMe(hmds)", "PBE0-D3(BJ)": 1.864}, {"member": "TeMe(hmds)", "PBE0-D3(BJ)": 2.042}]}]}